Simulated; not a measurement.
{"series": "F that leaves one passivated site, to end in a nearby bond (at H109, a dangling bond on Si, backed by two Si and one Ge (a model of the Pb1 centre)) in a stack of SiO₂ on strained Si₀.₇₅Ge₀.₂₅(001), by the charge", "what_changes": "the charge", "about": "These values are gathered from the members' own records, and the series may have further members that aren't given here. A pair of members is compared in the methods that have both. The methods disagree on it if two put it in opposite orders, each by more than any stated margin, and it's otherwise too close to tell if one is within that margin. Signs are counted likewise. A percentage is null where the mean size is within the margin. Agreement between methods doesn't show that they're right.", "quantities": [{"quantity": "the reverse barrier, in eV", "methods_and_checks": [{"for": ["no added charge"], "about": "Plane-wave PAW DFT, with waves that fade out about a cutoff of 510 eV and end at 561, the one k-point (¼, ¼, ¼) and 0.01 eV of Gaussian smearing. A learned potential proposed each route, and r²SCAN and HSE06 each relaxed its ends and its elastic band, unless a member's note says otherwise. The other hybrids are single points on HSE06's path, and the other functionals on r²SCAN's. Each member has its own lowest route, so the partner atoms can differ, as well as what the series changes. A route has a start and an end. Each is this route's own local minimum, with the reactants or the products side by side, and their lowest form can lie well under it. A site alone was relaxed once from the clean stack's structure, with no search for lower forms. Against 10 measured activation energies of H₂'s reaction with dangling bonds and of the H's loss, with zero-point terms, HSE06 was 0.35 eV off on average (16% of their size). That missed our marks, but beat predicting no change between like cases. The others' mean misses were: HISS 0.36 eV (17%), r²SCAN 0.39 eV (18%). At the Si and Ge of a channel, its barriers counted from H₂ in the gas were on average 0.33 eV too low (21%), and its energies to free an H atom 0.48 eV too high (18%). Some of the measured barriers count from H₂ dissolved in the oxide, which could move that first error by 0.1 eV (6%) either way. Those are all in Si, SiGe, SiC or SiO₂, and no other material's, passivant's or step's energy was checked. On SiO₂ on strained Si₀.₇₅Ge₀.₂₅(001): The disorder of so small a cell leaves a built-in field of about 0.5 V/nm in the film, in HSE06, which shifts its levels with depth. The alloy's order has two planes of pure Si and two of half Ge in turn, which a trend with depth will follow. The three planes beside interface 2 have no Ge."}, {"for": ["+1"], "about": "Plane-wave PAW DFT, with waves that fade out about a cutoff of 510 eV and end at 561, the one k-point (¼, ¼, ¼) and 0.01 eV of Gaussian smearing. A learned potential proposed each route, and r²SCAN and HSE06 each relaxed its ends and its elastic band, unless a member's note says otherwise. The other hybrids are single points on HSE06's path, and the other functionals on r²SCAN's. Each member has its own lowest route, so the partner atoms can differ, as well as what the series changes. A route has a start and an end. Each is this route's own local minimum, with the reactants or the products side by side, and their lowest form can lie well under it. A site alone was relaxed once from the clean stack's structure, with no search for lower forms. Against 10 measured activation energies of H₂'s reaction with dangling bonds and of the H's loss, with zero-point terms, HSE06 was 0.35 eV off on average (16% of their size). That missed our marks, but beat predicting no change between like cases. The others' mean misses were: HISS 0.36 eV (17%), r²SCAN 0.39 eV (18%). At the Si and Ge of a channel, its barriers counted from H₂ in the gas were on average 0.33 eV too low (21%), and its energies to free an H atom 0.48 eV too high (18%). Some of the measured barriers count from H₂ dissolved in the oxide, which could move that first error by 0.1 eV (6%) either way. Those are all in Si, SiGe, SiC or SiO₂, and no other material's, passivant's or step's energy was checked. On SiO₂ on strained Si₀.₇₅Ge₀.₂₅(001): The disorder of so small a cell leaves a built-in field of about 0.5 V/nm in the film, in HSE06, which shifts its levels with depth. The alloy's order has two planes of pure Si and two of half Ge in turn, which a trend with depth will follow. The three planes beside interface 2 have no Ge."}], "members": [{"member": "no added charge", "note": "It breaks Si92–Si99 and Si102–F209. It forms Si99–F209. In HSE06 and r²SCAN F209 ends on Si99 alone, and not midway in a bond.", "HSE06": 0.38, "HISS": 0.36, "r²SCAN": 0.38, "RPBE": 0.31}, {"member": "+1", "note": "It breaks Ge93–Si101 and Si102–F209. It forms Si101–F209. In HSE06 and r²SCAN F209 ends on Si101 alone, and not midway in a bond. In r²SCAN another route's end, with the products placed otherwise, lies 0.45 eV under this one's, so the barrier from there is that much higher.", "HSE06": 0.06, "HISS": 0.08, "r²SCAN": 0.08}], "agreement": {"margin": 0.05, "all methods": {"on_each_member's_sign": {"agree": 2, "disagree": 0}, "on_each_pair's_order": {"agree": 1, "disagree": 0}}, "HISS against HSE06": {"on_each_member's_sign": {"agree": 2, "disagree": 0}, "on_each_pair's_order": {"agree": 1, "disagree": 0}, "mean_difference": 0.0, "mean_absolute_difference_as_percent_of_the_mean_size": 9.1, "mean_absolute_difference_in_changes_between_members_as_percent_of_their_mean_size": 12.5}, "r²SCAN against HSE06": {"on_each_member's_sign": {"agree": 2, "disagree": 0}, "on_each_pair's_order": {"agree": 1, "disagree": 0}, "mean_difference": 0.01, "mean_absolute_difference_as_percent_of_the_mean_size": 4.5, "mean_absolute_difference_in_changes_between_members_as_percent_of_their_mean_size": 6.3}}}, {"quantity": "the top's height over the separated reactants, with the site neutral, any molecule in the gas and any carrier at the band edge of Si₀.₇₅Ge₀.₂₅, in eV", "methods_and_checks": [{"for": ["no added charge"], "about": "Plane-wave PAW DFT, with waves that fade out about a cutoff of 510 eV and end at 561, the one k-point (¼, ¼, ¼) and 0.01 eV of Gaussian smearing. A learned potential proposed each route, and r²SCAN and HSE06 each relaxed its ends and its elastic band, unless a member's note says otherwise. The other hybrids are single points on HSE06's path, and the other functionals on r²SCAN's. Each member has its own lowest route, so the partner atoms can differ, as well as what the series changes. A route has a start and an end. Each is this route's own local minimum, with the reactants or the products side by side, and their lowest form can lie well under it. A site alone was relaxed once from the clean stack's structure, with no search for lower forms. Against 10 measured activation energies of H₂'s reaction with dangling bonds and of the H's loss, with zero-point terms, HSE06 was 0.35 eV off on average (16% of their size). That missed our marks, but beat predicting no change between like cases. The others' mean misses were: HISS 0.36 eV (17%), r²SCAN 0.39 eV (18%). At the Si and Ge of a channel, its barriers counted from H₂ in the gas were on average 0.33 eV too low (21%), and its energies to free an H atom 0.48 eV too high (18%). Some of the measured barriers count from H₂ dissolved in the oxide, which could move that first error by 0.1 eV (6%) either way. Those are all in Si, SiGe, SiC or SiO₂, and no other material's, passivant's or step's energy was checked. On SiO₂ on strained Si₀.₇₅Ge₀.₂₅(001): The disorder of so small a cell leaves a built-in field of about 0.5 V/nm in the film, in HSE06, which shifts its levels with depth. The alloy's order has two planes of pure Si and two of half Ge in turn, which a trend with depth will follow. The three planes beside interface 2 have no Ge."}, {"for": ["+1"], "about": "Plane-wave PAW DFT, with waves that fade out about a cutoff of 510 eV and end at 561, the one k-point (¼, ¼, ¼) and 0.01 eV of Gaussian smearing. A learned potential proposed each route, and r²SCAN and HSE06 each relaxed its ends and its elastic band, unless a member's note says otherwise. The other hybrids are single points on HSE06's path, and the other functionals on r²SCAN's. Each member has its own lowest route, so the partner atoms can differ, as well as what the series changes. A route has a start and an end. Each is this route's own local minimum, with the reactants or the products side by side, and their lowest form can lie well under it. A site alone was relaxed once from the clean stack's structure, with no search for lower forms. Against 10 measured activation energies of H₂'s reaction with dangling bonds and of the H's loss, with zero-point terms, HSE06 was 0.35 eV off on average (16% of their size). That missed our marks, but beat predicting no change between like cases. The others' mean misses were: HISS 0.36 eV (17%), r²SCAN 0.39 eV (18%). At the Si and Ge of a channel, its barriers counted from H₂ in the gas were on average 0.33 eV too low (21%), and its energies to free an H atom 0.48 eV too high (18%). Some of the measured barriers count from H₂ dissolved in the oxide, which could move that first error by 0.1 eV (6%) either way. Those are all in Si, SiGe, SiC or SiO₂, and no other material's, passivant's or step's energy was checked. On SiO₂ on strained Si₀.₇₅Ge₀.₂₅(001): The disorder of so small a cell leaves a built-in field of about 0.5 V/nm in the film, in HSE06, which shifts its levels with depth. The alloy's order has two planes of pure Si and two of half Ge in turn, which a trend with depth will follow. The three planes beside interface 2 have no Ge."}], "members": [{"member": "no added charge", "note": "It breaks Si92–Si99 and Si102–F209. It forms Si99–F209. In HSE06 and r²SCAN F209 ends on Si99 alone, and not midway in a bond.", "HSE06": 2.25, "HISS": 2.44, "r²SCAN": 2.2, "RPBE": 2.0}, {"member": "+1", "note": "It breaks Ge93–Si101 and Si102–F209. It forms Si101–F209. In HSE06 and r²SCAN F209 ends on Si101 alone, and not midway in a bond. In r²SCAN another route's end, with the products placed otherwise, lies 0.45 eV under this one's, so the barrier from there is that much higher.", "HSE06": 2.33, "HISS": 2.33, "r²SCAN": 2.47}], "agreement": {"margin": 0.05, "all methods": {"on_each_member's_sign": {"agree": 2, "disagree": 0}, "on_each_pair's_order": {"agree": 0, "disagree": 1}}, "HISS against HSE06": {"on_each_member's_sign": {"agree": 2, "disagree": 0}, "on_each_pair's_order": {"agree": 0, "disagree": 1}, "mean_difference": 0.095, "mean_absolute_difference_as_percent_of_the_mean_size": 4.1, "mean_absolute_difference_in_changes_between_members_as_percent_of_their_mean_size": 237.5}, "r²SCAN against HSE06": {"on_each_member's_sign": {"agree": 2, "disagree": 0}, "on_each_pair's_order": {"agree": 1, "disagree": 0}, "mean_difference": 0.045, "mean_absolute_difference_as_percent_of_the_mean_size": 4.1, "mean_absolute_difference_in_changes_between_members_as_percent_of_their_mean_size": 237.5}}}]}